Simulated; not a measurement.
{"step": "NH* → H* + N*", "face": "θ-CuAl₂(001)", "about": "Part of a network of reactions for the thermal atomic layer deposition of CuAl2 on itself. The slab was cut from the crystal at rev-vdW-DF2's lattice (a = 6.044, c = 4.870 Å), and is 7.1 Å thick, with its lowest 55% of atoms held and Al outermost. In rev-vdW-DF2 it had the lowest surface energy of 29 endings of 9 low-index faces that aren't polar, each in its smallest cell, at chemical potentials midway between those of the film's equilibria with its two neighbouring solids. In rev-vdW-DF2's tests of this slab with Cl, CO and an adatom, a finer k-mesh than the energies' moved an energy of adsorption by up to 0.07 eV (5.8%), a wider cell (where the site was the same) by 0.02 eV (1.8%), and more held layers by 0.10 eV (8.0%), where the percentages are of those energies' mean size. The film is taken to be this form of the crystal, though it may grow in another, or be amorphous.", "method": "Plane-wave PAW DFT in our DFT code. rev-vdW-DF2 made the structures and vibrations, from starts that learned potentials proposed, and r²SCAN+rVV10, optB88-vdW and RPBE are single points on those structures. optB88-vdW is close kin to rev-vdW-DF2, so their agreement shows little, and RPBE has no dispersion, so it binds large fragments too weakly. A star marks what is adsorbed. Each fragment is alone in its cell on a clean face, where a film that grows is crowded and rough. Energies are electronic, with no zero-point energy unless they say so. The slab is Al64Cu24, with its lowest 48 atoms held, in a cell of 1.46 nm² by 22.5 Å, with a dipole correction. Its k-mesh is 3×3 for structures and 3×3 for energies, which are extrapolated from a Gaussian smearing of 0.2 eV. Each energy had a search for lower electronic states. rev-vdW-DF2's also tested for a magnet, and the other methods have spin only where it found one. Wavenumbers are with the slab held still, so by the reduced mass the stretch of a bond to one of its atoms is too low, by up to about half where that atom is much the lighter. Reactants and products are each at their lowest found, and apart, from runs that aren't among those timed here. Atoms count as bonded within 1.22 times the sum of their covalent radii plus 0.1 Å, and hollows of different stacking aren't told apart.", "search": "The learned potential PET-MAD began 18 scans and 40 guesses with the bonds half made, and refined the lowest, which it also tried at 24 other places. Another learned potential climbed from 32 copies of the lowest tops. DFT tried 2 of the lowest paths, and a lower one may exist. Moves between sites and conformers are taken to be faster than the step. One calculator jumped between all these structures, which is the likely cause of any warning on its trajectory's energy.", "known_errors": ["Against 15 barriers of small molecules on Ru, Rh, Ir and NiAl, derived from measurements (three are those of functionals that match molecular beams, one of them RPBE), the mean absolute error was 0.41 eV (46% of the mean size) in rev-vdW-DF2, 0.50 (55%) in r²SCAN+rVV10, 0.35 (39%) in optB88-vdW and 0.16 (18%) in RPBE. On average rev-vdW-DF2 put the 7 from the gas 0.56 eV (77%) too low, the 5 splittings on the surface 0.29 eV (31%) too low and the 3 recombinations 0.28 eV (22%) too high. In rev-vdW-DF2, 29 differences between them of over 0.2 eV (0.87 on average) were 58% off, and 86% had the right sign. So rev-vdW-DF2 missed our pass mark (0.2 eV and 25%, with differences under 50% off and 85% right in sign). RPBE met it. Trends between faces are barely tested. No measured case had a halogen, a precursor or a large ligand, or was on Mo or a silicide.", "A random 162 steps were searched again on PET-MAD alone, about three times as hard and from another seed. In rev-vdW-DF2 its top was over 0.1 eV lower (about 14% of a typical barrier) in 24, and that much higher in 11. Only 10 of the lower ones were converged saddles that lead to the products, and those were at most 0.5 eV lower.", "As a test of the program alone, VASP made r²SCAN+rVV10 single points on the same structures for 1099 steps of smaller fragments without spin. Its barriers differed from our DFT code's by a mean 0.004 eV (0.6% of their mean size), and by at most 0.03."], "outcome": "The top is a saddle that was converged on DFT's forces, with a negative curvature along its mode. DFT relaxations from its two sides gave the structures before and after it. Those could stop at 0.05 eV/Å, so either may be a shelf and no true minimum.", "top_above_the_reactants_eV": {"rev-vdW-DF2": 1.78, "r²SCAN+rVV10": 2.03, "optB88-vdW": 1.76, "RPBE": 1.79, "range": "0.27 eV, 15% of their mean size (0.27 eV without RPBE)"}, "reaction_energy_eV": {"rev-vdW-DF2": 0.58, "r²SCAN+rVV10": 0.74, "optB88-vdW": 0.46, "RPBE": 0.58, "range": "0.28 eV, 47% of their mean size (0.28 eV without RPBE)", "signs": "agree"}, "rates": {"about": "By transition-state theory, at kT/h over the highest in free energy of the top and the two sides, with no tunnelling, diffusion or count of equivalent paths. Where two fragments meet, a constant is per site, and is to be multiplied by both coverages. The adsorbate's atoms vibrate harmonically on a rigid slab, with imaginary modes and those under 50 cm⁻¹ raised to that, which understates the entropy of what is loosely bound.", "°C": [200, 300, 400], "forward": {"rev-vdW-DF2_zero_point_change_to_the_top_eV": -0.2, "rev-vdW-DF2_prefactor_over_the_top_at_300_°C_per_s": "1.1e+13", "log10_rate_constant_per_s": {"rev-vdW-DF2": [-3.9, -0.9, 1.3], "r²SCAN+rVV10": [-6.5, -3.0, -0.6], "optB88-vdW": [-3.6, -0.7, 1.4], "RPBE": [-3.9, -0.9, 1.2], "range": [2.9, 2.3, 2.0], "range_without_RPBE": [2.9, 2.3, 2.0]}}, "backward": {"rev-vdW-DF2_zero_point_change_to_the_top_eV": -0.08, "rev-vdW-DF2_prefactor_over_the_top_at_300_°C_per_s": "8.7e+12", "log10_rate_constant_per_s": {"rev-vdW-DF2": [0.9, 3.0, 4.6], "r²SCAN+rVV10": [0.0, 2.3, 3.9], "optB88-vdW": [-0.2, 2.2, 3.8], "RPBE": [0.9, 3.0, 4.5], "range": [1.1, 0.8, 0.8], "range_without_RPBE": [1.1, 0.8, 0.8]}}}, "in_rev-vdW-DF2": {"apart": {"NH*": "N to 3 Al", "H*": "H to 1 Al", "N*": "N to 3 Al"}, "along_the_path": {"before": {"eV_against_the_top_on_the_structures_mesh": -1.79, "parting_N1–H2_Å": 1.03, "bonded": "N to 3 Al"}, "top": {"eV_against_the_top_on_the_structures_mesh": 0.0, "parting_N1–H2_Å": 1.48, "bonded": "N to 3 Al; H to 1 Al"}, "after": {"eV_against_the_top_on_the_structures_mesh": -1.14, "parting_N1–H2_Å": 3.02, "bonded": "N to 3 Al; H to 1 Al"}}, "at_the_top": {"bonds_to_the_slab_Å": {"N1–Al(s)": [1.87, 1.87, 2.02], "H2–Al(s)": [1.98]}, "bader_charge_e": -2.31, "bader_charges_e": {"N1": -2.08, "H2": -0.23}, "work_function_eV": {"clean": 4.06, "with_it": 4.18}, "largest_move_of_a_slab_atom_Å": 0.7, "wavenumbers_cm-1": "1523i 345 477 539 621 887", "structure_Å": "N1 0.00 0.00 1.07; H2 -1.03 -1.00 1.43; Al(s) 0.72 -1.40 0.06; Al(s) 1.33 1.35 0.38; Al(s) -1.39 0.71 0.03; Al(s) -2.23 -2.20 0.42"}}, "run_times": ["a search for a fragment's poses with the learned potential PET-MAD (90 atoms): 124 s on 16 vCPUs (AMD EPYC).", "a search for a step's saddles with the learned potential PET-MAD (90 atoms): 964 s on 16 vCPUs (AMD EPYC).", "rev-vdW-DF2 search for a saddle and its ends in our DFT code, with the learned potential PET-MAD choosing the steps (90 atoms): 944 s on 16 vCPUs (AMD EPYC).", "rev-vdW-DF2 relaxation of a slab in our DFT code (88 atoms): 45 s on 16 vCPUs (AMD EPYC).", "rev-vdW-DF2 single point on a slab in our DFT code, with a search for lower electronic states, 3 runs (88 to 90 atoms): 23 to 300 s each on 16 vCPUs (AMD EPYC).", "r²SCAN+rVV10 single point on a slab in our DFT code, with a search for lower electronic states, 2 runs (88 to 90 atoms): 96 to 176 s each on 16 vCPUs (AMD EPYC).", "optB88-vdW single point on a slab in our DFT code, with a search for lower electronic states, 2 runs (88 to 90 atoms): 29 to 59 s each on 16 vCPUs (AMD EPYC).", "RPBE single point on a slab in our DFT code, with a search for lower electronic states, 2 runs (88 to 90 atoms): 28 to 42 s each on 16 vCPUs (AMD EPYC).", "searches for saddles and their ends with a learned potential, and not DFT (90 atoms): 32 s on one shared H100.", "rev-vdW-DF2 force constants of an adsorbate by finite differences in our DFT code (90 atoms): 304 s on 16 vCPUs (AMD EPYC)."]}